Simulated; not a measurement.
{"formula": "FeSbO2", "space_group": "R-3m", "property": "Mössbauer parameters", "of": {"nucleus": "121Sb"}, "method": {"name": "r²SCAN", "program": "dft", "known_error": "In our tests its isomer shifts missed 16 measured ones by 0.5 mm/s on average, and its quadrupole couplings missed 83 measured ones of various elements, three of them Sb's, by 10% in the median."}, "notes": ["The parameters are for atoms at rest. Velocities are for the γ ray of 37.13 keV. They are calculated without the U, on the structure and in the magnetic order that r²SCAN+U gave. The coupling is eQVzz, for the ground level's tabulated quadrupole moment Q of −543 mb (Stone, IAEA, INDC(NDS)-0833, 2021).", "The hyperfine field rests on the calculated magnetic order, leaves out its orbital and dipolar parts, and isn't given as a value. At Sb in Pd₂MnSb it was 15% too large (Phys. Rev. C 13, OSTI 7362589).", "The isomer shift is against InSb, from the density at the nucleus by a straight line that is fitted to the measured shifts of 16 sites. In our tests that line put InSb itself at +0.47 mm/s, and not at zero. How well it ranks similar crystals hasn't been tested.", "Spin–orbit coupling is left out, which can move the gradients at and beside Sb. In our tests it moved some heavy elements' by next to nothing, and Bi's in Bi₂Se₃ by over half.", "The gradients are those of the magnetic state, whose order, uneven filling of the orbitals or slight distortion can give a site a gradient or an asymmetry that the structure's symmetry forbids.", "The remaining notes are on the crystal's structure and ground state.", "A non-collinear magnetic order, of which none was calculated, may be lower.", "r²SCAN+U can choose the wrong magnetic order, or give one to a crystal that really has none."], "caution": "The crystal's structure or ground state is in some doubt; see the notes after the results.", "structure": {"cell": {"a": 3.149, "c": 19.231}, "sites": [["Fe", "3a", 0, 0, 0], ["Sb", "3b", 0, 0, 0.5], ["O", "6c", 0, 0, 0.3866]], "relaxed_in": "r²SCAN+U (U = 2.5 eV on Fe)", "starting_structure": "a calculated one from the Alexandria database"}, "values": {"sites": {"Sb": {"isomer_shift_mm_per_s": -4.65, "quadrupole_coupling_mm_per_s": -11.49, "Vzz_1e21_V_per_m2": 26.2, "asymmetry": 0, "Vzz_axis": "along c (towards a neighbouring O)", "contact_hyperfine_field_T": null}}}, "ground_state": {"method": "r²SCAN+U", "program": "dft", "energy_above_hull_meV_per_atom": 191, "magnetic_order": "antiferromagnetic"}, "notes_on_the_results": {"notes": ["At Sb the calculation gives a contact hyperfine field of zero.", "By Löwdin's projections, Sb's valence shell holds 1.78 s and 2.54 p electrons, of which the p orbital along the axis of Vzz holds 0.57 electrons, and the two across it 0.98 each on average. These counts move charge from anions to cations, so they compare only between sites with like neighbours, and to about 0.03 electron. In our tests such counts followed large changes of a gradient, but not always those of about 10%. In a few test crystals an s electron was worth about −19 mm/s of shift, and a p electron +1.", "The remaining notes are on the crystal's structure and ground state.", "The electrons with a U may settle in several states, and this is the lowest that a search found in this cell.", "The crystal comes out as a metal with its U, which suits insulators: a U favours moments, and an order of charges or orbitals that would open a gap can be missed."]}, "run_times": {"this_property": ["r²SCAN single point (8 atoms, 100 k-points, spin-polarised): 11 s on 4 vCPUs (AMD EPYC).", "r²SCAN single point, 2 runs (8 atoms, 1,024 k-points, spin-polarised): 18 to 20 s each on 16 vCPUs (AMD EPYC).", "r²SCAN single point with electric field gradients, 2 runs (8 atoms, spin-polarised): 33 s (1,600 k-points) and 62 s (4,563 k-points) on 16 vCPUs (AMD EPYC).", "Together these used 36 vCPU-minutes."]}}